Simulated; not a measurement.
{"formula": "Pr2NCl3", "space_group": "Ibam", "property": "effective masses", "method": {"name": "r²SCAN without spin–orbit coupling or phonons, as the bare bands' conductivity masses, averaged over each edge's carriers at 300 K", "program": "Our DFT code and BoltzTraP2 26.3.1"}, "notes": ["A carrier's mass is the harmonic mean over directions.", "The distance to the next band is the least at one k-point, among the states within 0.1 eV of the edge.", "Real 4f levels, which are left out, can lie within the gap, and then take the place of a band edge.", "Coordinates of k are in the reciprocal axes of the conventional cell.", "The remaining notes are on the crystal's structure and ground state.", "Pr is calculated as trivalent, with its 4f electrons held in the core, so their moment and levels are left out. Its PAW file is pslibrary's, regenerated with an added f projector that was set by agreement with VASP.", "The gap in r²SCAN is usually too narrow, but the 4f levels that are left out, above all Pr's and Tb's, can really lie inside a wide gap, and make the real one narrower still."], "caution": "Some of these results are doubtful; see the notes after them.", "values": {"electron_mass_mₑ": 1.2, "electron_masses_by_direction_mₑ": {"along a": 0.56, "along c": 2.4, "along b": 2.6}, "electron_density_of_states_mass_mₑ": 2.5, "effective_density_of_conduction_states_at_300_K_per_cm3": 1e+20, "conduction_bottom_at": "near k = (0, 0, 0.14)", "distance_to_the_next_conduction_band_eV": 0.0, "hole_mass_mₑ": 3.2, "hole_masses_by_direction_mₑ": {"along c": 1.8, "along a": 4.8, "along b": 5.9}, "hole_density_of_states_mass_mₑ": 7.6, "effective_density_of_valence_states_at_300_K_per_cm3": 5.2e+20, "valence_top_at": "Γ", "distance_to_the_next_valence_band_eV": 0.0}, "structure": {"cell": {"a": 6.882, "b": 13.656, "c": 6.196}, "sites": [["Pr", "8j", 0.1769, 0.0933, 0], ["N", "4a", 0, 0, 0.25], ["Cl", "4b", 0.5, 0, 0.25], ["Cl", "8j", 0.1805, 0.7987, 0]], "relaxed_in": "r²SCAN", "starting_structure": "a calculated one from the Materials Project"}, "ground_state": {"method": "r²SCAN", "program": "our DFT code", "energy_above_hull_meV_per_atom": 0, "magnetic_order_without_4f_moments": "none"}, "notes_on_the_results": {"notes": ["The conduction band comes within 0.02 eV of its bottom at Γ too."], "on_the_method": {"known_error": "We have no test on bands as narrow as its holes', whose masses depend strongly on the functional, and whose real carriers often hop as small polarons."}}, "run_times": {"this_property": ["Our DFT code, r²SCAN single point with band energies, 2 runs (12 atoms, 32 k-points): 7 s (bands at 1 k-point) and 14 s (bands at 40 k-points) on 4 vCPUs (AMD EPYC).", "Our DFT code, r²SCAN single point with band energies, 5 runs (12 atoms, 32 k-points): from 8 s (bands at 225 k-points) to 20 s (bands at 232 k-points) on 16 vCPUs, summing to 75 s.", "BoltzTraP2, band interpolation and Boltzmann transport (12 atoms, 8 bands, 717 irreducible k-points): 21 s on 4 vCPUs (AMD EPYC).", "Together these used 23 vCPU-minutes."]}}